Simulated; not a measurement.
{"formula": "LaCuAl", "space_group": "P2_1/c", "property": "plasma frequency and Fermi velocity", "method": {"name": "r²SCAN", "program": "The DFT code and BoltzTraP2 26.3.1", "known_error": "In our tests on 28 metals, its plasma frequencies missed the measured ones by 13% in the median and were mostly too high, most of all in the magnets Fe and FeSn, at 1.7 and 2.6 times the measured."}, "notes": ["BoltzTraP2 interpolated the bands from 1639 irreducible k-points. The sums over the Fermi surface are at 300 K, without spin–orbit coupling. The plasma frequency is Drude's, unscreened. All electrons are taken to have one mean free path λ, which isn't calculated. Correlations that make electrons heavier are left out."], "structure": {"cell": {"a": 6.081, "b": 6.505, "c": 7.88, "beta": 122.04}, "sites": [["La", "4e", 0.2282, 0.1433, 0.4135], ["Cu", "4e", 0.3624, 0.5864, 0.3104], ["Al", "4e", 0.2413, 0.633, 0.5659]], "relaxed_in": "r²SCAN", "starting_structure": "a calculated one from the Alexandria database"}, "values": {"plasma_frequency_eV": 2.6, "rms_fermi_velocity_1e5_m_per_s": 2.75, "resistivity_times_mean_free_path_1e-16_ohm_m2": 22.0, "lowest_plasma_frequency_eV": 2.37, "highest_plasma_frequency_eV": 2.98, "resistivity_times_mean_free_path_along_best_axis_1e-16_ohm_m2": 17.6, "resistivity_times_mean_free_path_along_worst_axis_1e-16_ohm_m2": 26.5}, "ground_state": {"method": "r²SCAN", "program": "dft", "energy_above_hull_meV_per_atom": 17, "magnetic_order": "none"}, "notes_on_the_results": {"notes": ["The plasma frequency is 2.98 eV at 13° from the normal to the ab plane, 2.41 at 13° from a and 2.37 along b, with a root mean square of 2.60. On their own k-mesh, these sums have 0.75 states per eV and atom at the Fermi level.", "The resistivity times λ is 17.6 × 10⁻¹⁶ Ω m² at 8° from the normal to the ab plane, 24.0 at 8° from a and 26.5 along b, with a harmonic mean of 22.0.", "The remaining notes are on the crystal's structure and ground state.", "Another structure of this formula, one built by analogy with a form of PrCuAl, in space group P-62m, lies 16 meV per atom below the crystal."]}, "run_times": {"this_property": ["r²SCAN single point with band energies, 8 runs (12 atoms, 160 k-points): from 18 s (bands at 87 k-points) to 62 s (bands at 820 k-points) on 16 vCPUs (Intel Xeon), summing to 5.0 min.", "BoltzTraP2, band interpolation and Boltzmann transport, 4 runs (12 atoms): from 2 s (6 bands, 87 irreducible k-points) to 10 s (7 bands, 1,639 irreducible k-points) on 4 vCPUs (AMD EPYC), summing to 17 s.", "Together these used 81 vCPU-minutes."]}}